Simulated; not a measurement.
{"formula": "GdY2Mg3Ru2Pt", "space_group": "Amm2", "property": "Bader charges", "method": {"name": "r²SCAN, with Bader's analysis of the density", "program": "our DFT code", "known_error": "In our tests on over 100 crystals, our DFT code's and VASP's mean charges of an element differed by 0.01 e in the median, and by about 0.3 e at most, in perchlorates, where our DFT code's match a calculation with all the electrons."}, "notes": ["A Bader charge is not an oxidation state: in a salt it's usually smaller, and in an alloy it also counts how the atoms share the space.", "Our own script averages the atoms' charges, and gives any maximum of the density on a bond between two like atoms of a non-metal or metalloid to those atoms.", "Electrons between the atoms, as in an electride, count as an atom's unless the density has a maximum there.", "The values leave out spin–orbit coupling.", "The remaining notes are on the crystal's structure and ground state.", "r²SCAN can choose the wrong magnetic order in a metal."], "caution": "The crystal's structure or ground state is in some doubt; see the notes after the results.", "values": {"mean_charges_e": {"Gd": 1.31, "Y": 1.54, "Mg": 1.44, "Ru": -2.76, "Pt": -3.18}, "mean_basin_volumes_Å3": {"Gd": 18.9, "Y": 16.5, "Mg": 6.9, "Ru": 36.5, "Pt": 40.1}}, "structure": {"cell": {"a": 4.061, "b": 12.565, "c": 7.285}, "sites": [["Gd", "2a", 0, 0, 0], ["Y", "4d", 0, 0.2088, 0.3737], ["Mg", "2b", 0.5, 0, 0.3374], ["Mg", "4e", 0.5, 0.1231, 0.7032], ["Ru", "4e", 0.5, 0.166, 0.0803], ["Pt", "2a", 0, 0, 0.5802]], "relaxed_in": "r²SCAN", "starting_structure": "a calculated one from the Open Quantum Materials Database"}, "ground_state": {"method": "r²SCAN", "program": "our DFT code", "energy_above_hull_meV_per_atom": 0, "magnetic_order": "antiferromagnetic", "kind_of_order_is_decided_in_this_method": false}, "notes_on_the_results": {"notes": ["The remaining notes are on the crystal's structure and ground state.", "The magnetic order is undecided, since the lowest states are too close to rank with confidence."]}, "run_times": {"this_property": ["Our DFT code, r²SCAN single point with Bader charges (18 atoms, 240 k-points, spin-polarised): 90 s on 16 vCPUs (AMD EPYC)."]}}